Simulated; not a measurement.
{"property": "how strain changes a point defect's energies", "host": "fcc Au", "formula": "Au", "defect": "Hf on a site of Au", "symbol": "Hf_Au", "method": "Plane-wave PAW DFT, in a supercell of 108 sites with 6×6×6 k-points, Methfessel–Paxton smearing of 0.2 eV and the defect's own symmetry, at 0 K and without vibrations, dispersion or spin–orbit coupling. It started on that site and was rattled and relaxed, and no other site was searched. PBEsol relaxed the atoms to 0.005 eV/Å without strain, and to 0.01 at each strain of the series. r²SCAN and RPBE each moved the atoms again, without strain. Each method has its own lattice and elastic constants, and its cutoff's middle is 390 eV in PBEsol, 450 eV in r²SCAN and 390 eV in RPBE. Each relaxed cell was searched for lower electronic states of that symmetry. A strained one starts from the unstrained structure and magnetic order, so another form may come lower under strain. Dipoles come from the stress less the perfect supercell's, averaged over the defect's own symmetry.", "known_error": "On about 4×4×4 k-points the main method (PBEsol, or RPBE in Fe, Co and Ni) missed 63 measured volumes of solutes and vacancies in elemental metals by just over 25% of their mean size on average, with every clear sign right, which narrowly fails a mark that was set beforehand. It was worst in iron and for both vacancies that were checked, whose contractions came out about twice the measured ones. No compound was checked. The series' departures from straight lines depend on the k-mesh, and are unsure.", "definitions": "Strain and stress are positive in tension. The conventional cell's a lies along x and its b in the plane of x and y, and tensors are listed as xx, yy, zz, yz, xz and xy. The elastic dipole is minus the formation energy's slope in the strain, with the atoms' chemical potentials fixed. The relaxation volume is that energy's slope in the pressure, where 1 Å³ is 6.24 meV/GPa. It's the crystal's change of volume at a fixed number of sites. An atom's listed neighbours are only its nearest, and may leave out bonds that are over about a tenth longer. Under biaxial strain the crystal is a film on the named plane with a free face, and under uniaxial stress a bar along the named direction with free sides, both by linear elasticity.", "notes": [], "host_crystal": {"space_group": "Fm-3m", "a_b_c_Å": {"PBEsol": [4.083, 4.083, 4.083], "r²SCAN": [4.124, 4.124, 4.124], "RPBE": [4.198, 4.198, 4.198]}, "volume_per_atom_Å3": {"PBEsol": 17.01, "r²SCAN": 17.54, "RPBE": 18.5}, "bulk_modulus_GPa": {"PBEsol": 175, "r²SCAN": 154, "RPBE": 121}, "elastic_constants_in_PBEsol_GPa": {"C11": 193, "C12": 166, "C44": 34}}, "structure_in_PBEsol": {"point_group_within_0.04_Å": "m-3m", "in_words": "One Hf has 12 Au at 2.87 Å, and lies on a site of Au, which in the perfect crystal has 12 neighbours at a mean 2.89 Å.", "nearest_atoms_Å": ["Hf 0.00 0.00 0.00", "Au 2.03 2.03 0.00", "Au 2.03 0.00 2.03", "Au 2.03 0.00 -2.03", "Au -2.03 2.03 0.00", "Au -2.03 -2.03 0.00", "Au 0.00 -2.03 -2.03", "Au -2.03 0.00 2.03", "Au 0.00 2.03 2.03", "Au 0.00 -2.03 2.03", "Au 2.03 -2.03 0.00", "Au -2.03 0.00 -2.03", "Au 0.00 2.03 -2.03"]}, "Bader_charges_and_volumes_in_PBEsol": "Hf +1.86 e and 12.4 Å³", "elastic_dipole_eV": {"PBEsol": [3.2, 3.2, 3.2, 0.0, 0.0, 0.0], "r²SCAN": [2.5, 2.5, 2.5, 0.0, 0.0, 0.0], "RPBE": [1.8, 1.8, 1.8, 0.0, 0.0, 0.0]}, "relaxation_volume_Å3": {"PBEsol": 2.9, "r²SCAN": 2.6, "RPBE": 2.4}, "slopes_of_the_formation_energy": {"meV_per_%_of_biaxial_strain": {"(1 1 1)": {"PBEsol": -20, "r²SCAN": -14, "RPBE": -11}}, "meV_per_%_of_strain_under_uniaxial_stress": {"[1 0 0]": {"PBEsol": -2, "r²SCAN": -2, "RPBE": -1}}}, "agreement_of_the_methods": "Each of the defect's volumes and slopes has 3 methods. Of the 2 that aren't close to zero, they agree on every sign, and their range is a median 31% of the largest size.", "series_in_PBEsol": {"hydrostatic_pressure": {"volume_change_%": [-1.5, 0.0, 1.5], "pressure_GPa": [2.75, 0.0, -2.5], "defect": {"change_in_formation_energy_meV": [48, 0, -46], "mean_distance_from_Hf_to_its_12_nearest_Au_Å": [2.859, 2.872, 2.885]}}, "biaxial_strain_on_(1 1 1)": {"strain_%": [-2.0, -1.0, 0.0, 1.0, 2.0], "stress_GPa": [-4.1, -1.83, 0.0, 1.45, 2.59], "volume_change_per_unit_strain": 0.62, "defect": {"change_in_formation_energy_meV": [-7, -5, 0, -41, -74], "mean_distance_from_Hf_to_its_12_nearest_Au_Å": [2.861, 2.867, 2.872, 2.877, 2.882]}}, "uniaxial_stress_along_[1 0 0]": {"strain_%": [-1.0, 0.0, 1.0], "stress_GPa": [-0.35, 0.0, 0.42], "volume_change_per_unit_strain": 0.07, "defect": {"change_in_formation_energy_meV": [-2, 0, -7], "mean_distance_from_Hf_to_its_12_nearest_Au_Å": [2.871, 2.872, 2.873]}}}, "run_times": ["PBEsol relaxation, in the DFT code (108 atoms): 47 s on 32 vCPUs (Intel Xeon).", "PBEsol relaxation and search for lower states of the perfect supercell, in the DFT code (108 atoms): 96 s on 32 vCPUs (Intel Xeon).", "PBEsol relaxation and search for lower states, in the DFT code (108 atoms): 250 s on 32 vCPUs (Intel Xeon).", "PBEsol relaxations and searches for lower states under strain of the perfect supercell, in the DFT code, 3 runs (108 atoms): 174 to 736 s each on 32 vCPUs (AMD EPYC).", "PBEsol relaxations and searches for lower states under strain, in the DFT code, 3 runs (108 atoms): 438 to 1,473 s each on 32 vCPUs (Intel Xeon).", "r²SCAN relaxation and search for lower states of the perfect supercell, in the DFT code (108 atoms): 199 s on 32 vCPUs (AMD EPYC).", "r²SCAN relaxation and search for lower states, in the DFT code (108 atoms): 449 s on 32 vCPUs (Intel Xeon).", "RPBE relaxation and search for lower states of the perfect supercell, in the DFT code (108 atoms): 80 s on 32 vCPUs (AMD EPYC).", "RPBE relaxation and search for lower states, in the DFT code (108 atoms): 154 s on 32 vCPUs (AMD EPYC)."]}